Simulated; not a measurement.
{"title": "CHF₃ breaking its C–F bond, on bare tetragonal W₂N(001), of the β-Mo₂N type", "sort": "an etchant's dissociation", "process": "chemical etching, by neutral molecules or atoms in a vacuum, with no ions, light or solvent", "equation": "the surface + CHF₃(g) → CHF₂ (on 2 W) + F (on 1 W)", "notation": "A star marks an atom that is bound to the rest of the solid, a dot a dangling bond, and (g) one molecule or atom in the gas.", "surface": "bare tetragonal W₂N(001), of the β-Mo₂N type.", "molecules": ["CHF₃, trifluoromethane"], "series": [{"series": "A molecule breaks one of its bonds on a bare surface (the surface: bare tetragonal W₂N(001), of the β-Mo₂N type)", "what_changes": "the etchant", "here": "CHF₃"}, {"series": "A molecule breaks one of its bonds on a bare surface (the etchant: CHF₃)", "what_changes": "the surface and its site", "here": "bare tetragonal W₂N(001), of the β-Mo₂N type"}], "method": {"slab": "The slab was cut from the bulk crystal, with 4 atomic layers. The lowest 2 are held at the bulk's places. The best arrangements from annealing with the learned potential PET-MAD-S were at most 0.01 eV lower in DFT. For this record DFT relaxed all but the 48 held atoms of the slab's 96 (W₆₄N₃₂), in a periodic cell of 12.10 by 12.10 Å at 90° (1.46 nm²) that is 22.5 Å high.", "dft": "Plane-wave PAW DFT, with a cutoff of 570 eV (around which the plane waves fade out), a 3×3 mesh of k-points centred on Γ, Gaussian smearing of 0.2 eV and a dipole correction. Each gas is one molecule in a box, at the same cutoff. Structures were converged on r²SCAN+rVV10's own forces, to 0.03 eV/Å unless a doubt says otherwise, by our optimiser, in which a learned potential only chooses the next point. Each energy is then a single point with a search for lower electronic states, magnetic ones included. The values in rev-vdW-DF2 and RPBE are such single points on r²SCAN+rVV10's structures, and not those methods' own minima or saddles. RPBE has no dispersion term, so can put a state that dispersion binds, as it does a large adsorbed molecule, far too high.", "search": "Paths were searched with the potential PET-MAD (PET-MAD-S 1.6, learned from r²SCAN without spin), with D3(BJ) added. From 6 choices of reacting atoms it relaxed 336 poses with the bonds half made, tried to climb from 63 of them to saddles, and drove the bonds from 30 other starts, and found 50 paths, repeats included. The choices were of these sorts: with only F drawn to W; with F drawn to W and C to N; with F drawn to W and C to W. One of the lowest paths was then tried in DFT. A path, or another reaction altogether, may exist. Beside those counts, a second search from 40 new starts, with another learned potential, offered DFT no further path.", "zero_point_terms": "They are harmonic, from the vibrations of 9 atoms at and around the reacting bonds, with all the others held.", "warnings": "The optimiser's points go through the program's interface for dynamics, which can warn of a trajectory's energy whenever the search jumps to an unrelated structure. A real change of electronic state at a given structure shows against its single point, and is then listed as a doubt."}, "known_errors": ["This sort of step hasn't been checked against measurements. Where 17 saddles from the same search were set against experiments, mostly for small molecules on silicon and metals, r²SCAN+rVV10's energy from the gas was off by 0.38 eV on average (70% of their mean size), and too low in 16. In a related check of 14 measured bonds of H, O, Cl and I atoms to metals, r²SCAN+rVV10 overbound by a mean 12% (28% in the four with a halogen), where RPBE erred by 5%.", "In a random 44 steps with a whole barrier, a harder search from another seed moved that by a mean 0.04 eV (3%), and lowered no highest saddle by over 0.05 eV, but in two it found only a barrier 0.3 or 0.5 eV (5 or 48%) higher. Of eight with a partial or stray path, it lowered one by 1.05 eV (75% of those barriers' mean). Of 11 with no barrier, it gave a saddle in one. ", "Energies are electronic ones, extrapolated to no smearing, with no zero-point, thermal or entropy terms and no spin–orbit coupling. They hold for this slab and coverage, and the slab's size wasn't varied for this case."], "doubts": ["This ordered crystal is a model of the cubic phase, whose N atoms are disordered."], "reacting_bonds": {"mechanism_searched": "One C–F bond parts. The halves were drawn towards open atoms of the surface, but are free to end anywhere, or to part further.", "where_the_product's_search_began": "with only F drawn to W", "bonds_to_break": ["F99–C97"], "pairs_that_the_search_drew_together": ["W89–F99"]}, "outcome": "No path for this step was found, so the barrier is unknown. The search ended thus: “The search hadn't ended after 197 DFT calculations.” The product is the lowest that a separate search with the potential found, relaxed by DFT.", "values": [{"quantity": "barrier", "definition": "No path was found.", "eV": null}, {"quantity": "adsorption energy", "definition": "The energy of the adsorbed complex less that of the reactants apart. It's negative where the gas binds, before it reacts. Only places near the reacting sites were searched.", "eV": {"r²SCAN+rVV10": -0.43, "rev-vdW-DF2": -0.26, "RPBE": 0.23}, "agreement": "The slab's 2 methods with dispersion agree on the sign, and span 0.17 eV, or 40% of r²SCAN+rVV10's value. RPBE, without dispersion, has the opposite sign to r²SCAN+rVV10.", "zero_point_term_to_add_eV": {"r²SCAN+rVV10": 0.02}}, {"quantity": "reaction energy", "definition": "The energy of the surface after the step less that of the reactants apart. It's negative where the step releases energy.", "eV": {"r²SCAN+rVV10": -3.29, "rev-vdW-DF2": -2.82, "RPBE": -2.09}, "agreement": "The slab's 2 methods with dispersion agree on the sign, and span 0.47 eV, or 14% of r²SCAN+rVV10's value. RPBE, without dispersion, has the same sign as r²SCAN+rVV10.", "zero_point_term_to_add_eV": {"r²SCAN+rVV10": -0.05}}], "notes": ["rev-vdW-DF2's values are less sure, since the program warned of the adsorbed complex (density in vacuum).", "In rev-vdW-DF2 the atoms' moments differ much from r²SCAN+rVV10's in the surface before the step, the adsorbed complex and the surface after the step.", "RPBE's values are less sure, since the program warned of the adsorbed complex (density in vacuum).", "In RPBE the atoms' moments differ much from r²SCAN+rVV10's in the surface before the step, the adsorbed complex and the surface after the step."], "states": {"about": "All of these are r²SCAN+rVV10's, unless a key names another method. An atom's number is its place in the cell, and a bonded neighbour is any atom within about 1.3 times the sum of the covalent radii, which at a saddle can be a mere contact. Energies count from the surface before the step, with any arriving gas far away. Stiff vibrations are the harmonic ones above 1300 cm⁻¹, of the atoms around the reacting bonds alone. Atoms' moments are Hirshfeld's. Where a molecule has no bound empty level, its LUMO is a state of its box. A d band's centre is taken from 10 eV below the Fermi level to 5 eV above. The dipole is the whole cell's, and is positive where its positive end is on top.", "in_order": [{"state": "the surface before the step", "is": "a minimum", "bonded_neighbours_Å": {"W89": "N60 2.01, N85 2.15, N84 2.16"}, "bader_charges_e": {"W89": 1.0}, "moments_muB": {"cell": 0.0, "W89": 0.01}, "work_function_eV": 3.89, "d_band_centres_from_the_fermi_level_eV": {"W89": -0.7}, "cell's_moment_by_method_muB": {"r²SCAN+rVV10": 0.0, "rev-vdW-DF2": 0.0, "RPBE": 0.0}, "dipole_e_Å": 0.44}, {"state": "the arriving gas", "is": "a molecule of CHF₃", "lengths_Å": {"F99–C97": 1.34}, "stiff_vibrations_per_cm": [1378, 1383, 3103], "bonded_neighbours_Å": {"C97": "H98 1.09, F100 1.34, F99 1.34, F101 1.34", "F99": "C97 1.34"}, "bader_charges_e": {"C97": 1.93, "F99": -0.67}, "homo_lumo_gap_eV": {"r²SCAN+rVV10": 9.86}}, {"state": "the adsorbed complex", "is": "a minimum off the path, the lowest that was found with the gas whole, which may lie at another site", "energy_eV": -0.43, "lengths_Å": {"F99–C97": 1.39, "F99–W89": 2.4, "C97–W89": 3.37}, "stiff_vibrations_per_cm": [1349, 1378, 3075], "bonded_neighbours_Å": {"W89": "N60 2.04, N84 2.16, N85 2.17, F99 2.40", "C97": "H98 1.09, F100 1.32, F101 1.33, F99 1.39", "F99": "C97 1.39, W89 2.40"}, "bader_charges_e": {"W89": 1.1, "C97": 1.86, "F99": -0.69, "sum over the atoms from the gas": -0.06}, "moments_muB": {"cell": -0.01, "W89": 0.01, "C97": 0.0, "F99": 0.0}, "work_function_eV": 3.72, "dipole_e_Å": 0.57}, {"state": "the surface after the step", "is": "a minimum", "energy_eV": -3.29, "lengths_Å": {"F99–C97": 3.99, "W89–F99": 1.9}, "stiff_vibrations_per_cm": [1316, 3055], "bonded_neighbours_Å": {"W89": "F99 1.90, N85 2.11, N60 2.12, N84 2.25", "C97": "H98 1.09, F101 1.37, F100 1.57, W96 2.20", "F99": "W89 1.90"}, "bader_charges_e": {"W89": 1.42, "C97": 0.6, "F99": -0.69, "sum over the atoms from the gas": -1.35}, "moments_muB": {"cell": -0.01, "W89": 0.01, "C97": 0.0, "F99": 0.0}, "work_function_eV": 4.11, "cell's_moment_by_method_muB": {"r²SCAN+rVV10": 0.0, "rev-vdW-DF2": 0.0, "RPBE": 0.0}, "dipole_e_Å": 0.27, "other_bonds_since_the_reactants": "W80–F100 and W96–C97 formed"}]}, "structures": {"about": "Positions in Å of the reacting groups and the atoms that hold them, with the vacuum along +z. The minima and saddles are r²SCAN+rVV10's. The slab is periodic in its plane, so two bonded atoms may be printed a cell apart.", "the surface before the step": "N60 4.54 10.59 10.08; W80 1.51 10.59 11.98; N84 3.03 9.08 12.35; N85 6.05 12.10 12.35; W89 4.54 10.59 12.08; W96 1.51 7.56 12.08", "the surface after the step": "N60 4.52 10.58 10.06; W80 1.50 10.51 11.96; N84 3.06 9.07 12.13; N85 6.11 12.17 12.36; W89 4.64 10.68 12.18; W96 1.43 7.55 12.14; C97 1.18 8.35 14.18; H98 1.88 8.22 15.01; F99 4.50 10.56 14.07; F100 1.28 9.91 14.07; F101 -0.08 8.20 14.71"}, "run_times": ["search for the step's paths with the learned potential PET-MAD and D3(BJ), 2 runs (101 atoms): 2,796 to 5,474 s each on 16 vCPUs (AMD EPYC).", "starts for a second search with the learned potential PET-MAD and D3(BJ), 2 runs (101 atoms): 249 to 380 s each on 8 vCPUs (AMD EPYC).", "searches for saddles and their ends with a learned potential, and not DFT, 2 runs (101 atoms): 190 to 229 s each on one shared H100.", "r²SCAN+rVV10 relaxation, with the learned potential PET-MAD choosing the steps (96 atoms): 406 s on 16 vCPUs (Intel Xeon 6975P-C).", "r²SCAN+rVV10 single point, with a search for lower electronic states (96 atoms): 6,690 s on 16 vCPUs (Intel Xeon).", "r²SCAN+rVV10 relaxation of a molecule in the DFT code, with the learned potential PET-MAD choosing the steps (5 atoms): 20 s on 8 vCPUs (AMD EPYC).", "r²SCAN+rVV10 single point of a molecule in the DFT code, with a search for lower electronic states (5 atoms): 22 s on 8 vCPUs (AMD EPYC).", "r²SCAN+rVV10 search for saddles and their ends in the DFT code, with the learned potential PET-MAD choosing the steps, 2 runs (101 atoms): 54,021 to 54,229 s each on 32 vCPUs (Intel Xeon, Intel Xeon 6975P-C).", "r²SCAN+rVV10 relaxation, with the learned potential PET-MAD choosing the steps, 7 runs (101 atoms): 2,176 to 5,898 s each on 32 vCPUs (AMD EPYC, Intel Xeon, Intel Xeon 6975P-C, Intel Xeon Platinum 8488C).", "r²SCAN+rVV10 single point, with a search for lower electronic states, 7 runs (101 atoms): 2,587 to 5,221 s each on 32 vCPUs (AMD EPYC 9755, Intel Xeon, Intel Xeon 6975P-C).", "search for the lowest product with the learned potential PET-MAD and D3(BJ) (101 atoms): 507 s on 16 vCPUs (AMD EPYC).", "rev-vdW-DF2 single point of a molecule in the DFT code, with a search for lower electronic states (5 atoms): 11 s on 8 vCPUs (AMD EPYC).", "RPBE single point of a molecule in the DFT code, with a search for lower electronic states (5 atoms): 7 s on 8 vCPUs (AMD EPYC).", "rev-vdW-DF2 single point, with a search for lower electronic states, 4 runs (96 to 101 atoms): 381 to 522 s each on 32 vCPUs (AMD EPYC 9755, Intel Xeon 6975P-C).", "RPBE single point, with a search for lower electronic states, 4 runs (96 to 101 atoms): 444 to 590 s each on 32 vCPUs (AMD EPYC 9755, Intel Xeon 6975P-C).", "r²SCAN+rVV10 force constants by finite differences in the DFT code, 3 runs (101 atoms): 7,400 to 7,580 s each on 32 vCPUs (AMD EPYC 9755).", "r²SCAN+rVV10 force constants by finite differences in the DFT code (5 atoms): 59 s on 8 vCPUs (AMD EPYC).", "r²SCAN+rVV10 force constants by finite differences in the DFT code (96 atoms): 1,638 s on 16 vCPUs (Intel Xeon 6975P-C)."]}